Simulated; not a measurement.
{"formula": "RbK2Sn2Br7", "space_group": "Imm2", "property": "band gap", "method": {"name": "HSE06, without phonons or spin–orbit coupling, but for the values that name the coupling", "program": "dft", "known_error": "In our tests on 31 oxides and halides of Zn, Cd, Ga, In, Ge, Sn or Sb, HSE06's gap was nearly always narrower than the measured one, by 0.55 eV on average."}, "notes": ["The change that spin–orbit coupling makes to the gap is from HSE06 made self-consistent with it.", "If this is a halide perovskite, its gap with the coupling is far too narrow: in our tests by 0.5 eV with germanium, and in static cubic cells by 1.1 to 2.1 with tin and 1.5 with lead.", "Coordinates of k are in the reciprocal axes of the conventional cell."], "caution": "The crystal's structure or ground state is in some doubt; see the notes after the results.", "values": {"band_gap_eV": 2.31, "gap_type": "direct", "valence_top_at": "zone-boundary point k = (0.5, 0.5, 0.5)", "conduction_bottom_at": "zone-boundary point k = (0.5, 0.5, 0.5)", "least_direct_gap_eV": 2.31, "band_gap_with_spin_orbit_eV": 2.2, "least_direct_gap_with_spin_orbit_eV": 2.2}, "structure": {"cell": {"a": 6.058, "b": 22.959, "c": 6.344}, "sites": [["Rb", "2a", 0, 0, 0], ["K", "4d", 0, 0.2617, 0.5056], ["Sn", "4d", 0, 0.3806, 0.9514], ["Br", "2b", 0, 0.5, 0.8402], ["Br", "4d", 0, 0.1144, 0.4485], ["Br", "4d", 0, 0.2496, 1.0097], ["Br", "4d", 0, 0.4017, 0.3644]], "relaxed_in": "r²SCAN+rVV10", "starting_structure": "a calculated one from the Alexandria database"}, "ground_state": {"method": "r²SCAN+rVV10", "program": "dft", "energy_above_hull_meV_per_atom": 66, "band_gap_eV": 1.96, "band_gap_with_spin_orbit_eV": 1.85, "magnetic_order": "none"}, "notes_on_the_results": {"notes": ["The valence bands are as high at the zone-boundary point k = (0.5, 0, 0.5), to within 0.01 eV.", "The remaining notes are on the crystal's structure and ground state.", "The crystal's relaxation moved far from the starting structure."]}, "run_times": {"this_property": ["HSE06 single point with band energies, 2 runs (12 atoms): 19 s (9 k-points, bands at 2 k-points) and 46 s (25 k-points, bands at 3 k-points) on 16 vCPUs (Intel Xeon).", "HSE06+SOC single point with band energies (12 atoms, 9 k-points, bands at 2 k-points): 2.4 min on 16 vCPUs (Intel Xeon).", "Together these used 56 vCPU-minutes."]}}